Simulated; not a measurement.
{"formula": "Ca2MoO4F", "space_group": "C2/m", "property": "altermagnetism and spin splitting", "method": {"name": "r²SCAN+U (U = 2.7 eV on Mo)", "program": "dft", "known_error": "Its classing of a given order agreed with a second analysis for all 137 antiferromagnets in our tests, so it is as sure as the calculated order and structure."}, "notes": ["These values belong to the calculated collinear order, which may well not be the real one, and another order would have others.", "In the calculated order, spins are opposed in half of the Mo–Mo pairs at 3.18 Å. The real crystal's pattern can be another.", "The remaining notes are on the crystal's structure and ground state.", "The gap in r²SCAN+U may be too narrow, but a U on Mo or W can also open a gap in a crystal that is really a metal.", "r²SCAN+U can choose the wrong magnetic order, or give one to a crystal that really has none.", "A U can give moments to a compound with one d electron that really has none, as it does the metal SrVO₃, and VO₂, whose ions really pair."], "caution": "The crystal's structure or ground state is in some doubt; see the notes after the results.", "values": {"is_altermagnet": false, "largest_spin_moment_within_a_sphere_μB": 0.5}, "structure": {"cell": {"a": 9.96, "b": 3.184, "c": 6.665, "beta": 115.56}, "sites": [["Ca", "4i", 0.1787, 0, 0.693], ["Mo", "2a", 0, 0, 0], ["O", "4i", 0.1466, 0, 0.2921], ["O", "4i", 0.3882, 0, 0.0599], ["F", "2d", 0, 0.5, 0.5]], "relaxed_in": "r²SCAN+U (U = 2.7 eV on Mo)", "starting_structure": "a calculated one from the Alexandria database"}, "ground_state": {"method": "r²SCAN+U", "program": "dft", "energy_above_hull_meV_per_atom": 78, "magnetic_order": "antiferromagnetic"}, "notes_on_the_results": {"notes": ["It isn't an altermagnet, since a translation takes one spin's atoms to the other's, which makes the two spins' bands the same at every k-point. None of the orders that were searched is one.", "The remaining notes are on the crystal's structure and ground state.", "In its magnetic order, a distortion shifts atoms by up to 0.06 Å, which is averaged out in the structure that is given.", "A U works against bonds between atoms of Mo or W, and favours moments in their place. In this crystal, atoms of Mo or W have moments, and their polyhedra share edges or faces. Not all such neighbours really bond. But if these do, their moments, their couplings and the gap may be false, and a form with shorter bonds may be more stable. An oxide may also seem much more stable than it is: of 36 with such moments, the U lowered the energy above the hull in 28, and by over 100 meV per atom in 11."]}}